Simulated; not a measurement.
{"formula": "La2Pt3AuGe4", "space_group": "P-4m2", "property": "Mössbauer parameters", "of": {"nucleus": "197Au"}, "method": {"name": "r²SCAN", "program": "dft", "known_error": "Those of linear gold(I) were 11 to 38% too small, and those of square-planar gold(III) up to 1.9 mm/s off, most of all where the measured one is near zero."}, "notes": ["Spin–orbit coupling is left out, which can move the gradients at and beside Pt and Au. In our tests it moved some heavy elements' by next to nothing, and Bi's in Bi₂Se₃ by over half."], "values": {"sites": {"Au": {"isomer_shift_mm_per_s": null, "quadrupole_splitting_mm_per_s": -0.62, "Vzz_1e21_V_per_m2": -5.84, "asymmetry": 0, "Vzz_axis": "along c"}}}, "structure": {"cell": {"a": 4.44, "c": 10.039}, "sites": [["La", "2g", 0, 0.5, 0.2543], ["Pt", "1a", 0, 0, 0], ["Pt", "2g", 0, 0.5, 0.6172], ["Au", "1b", 0.5, 0.5, 0], ["Ge", "1c", 0.5, 0.5, 0.5], ["Ge", "1d", 0, 0, 0.5], ["Ge", "2g", 0, 0.5, 0.8648]], "relaxed_in": "r²SCAN", "starting_structure": "a calculated one from the Alexandria database"}, "ground_state": {"method": "r²SCAN", "program": "dft", "energy_above_hull_meV_per_atom": 17, "magnetic_order": "none"}, "notes_on_the_results": {"notes": ["The parameters are for atoms at rest. Velocities are for the γ ray of 77.3 keV. The splitting has the sign of eQVzz, for the ground level's tabulated quadrupole moment Q of +547 mb (Stone, IAEA, INDC(NDS)-0833, 2021).", "At Au the isomer shift comes out as +2.36 mm/s.", "By Löwdin's projections in the DFT code, Au's d orbitals hold 9.56 electrons, and dxy + dx²−y² − (dxz + dyz)/2 − dz² is +0.02, with z along the axis of Vzz. These counts move charge from anions to cations, so they compare only between sites with like neighbours, and to about 0.03 electron. A positive imbalance makes Vzz more positive, but uneven p orbitals, which aren't counted, often outweigh it.", "The isomer shift is against a source in Pt, from the density at the nucleus by a straight line that is fitted to the measured shifts of 12 sites. It misses those by nearly a fifth of their range, so the shift isn't given as a value."]}, "run_times": {"this_property": ["r²SCAN single point with electric field gradients (10 atoms, 2,028 k-points): 4.1 min on 4 vCPUs (Intel Xeon).", "r²SCAN single point with electric field gradients on a coarser k-mesh as a check (10 atoms, 968 k-points): 2.4 min on 4 vCPUs (Intel Xeon).", "r²SCAN single point (10 atoms, 432 k-points): 45 s on 4 vCPUs (AMD EPYC).", "Together these used 29 vCPU-minutes."]}}